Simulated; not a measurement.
{"formula": "LaMgZn", "space_group": "Pmma", "property": "electric field gradients and quadrupole couplings", "method": {"name": "r²SCAN", "program": "dft", "known_error": "In our tests on 74 crystals, 83 quadrupole couplings of various elements lay typically 10% from the measured ones, and within 25% four times in five, though small ones can be far off."}, "notes": ["The gradients are for atoms at rest. Vzz is the tensor's principal value of largest size. A coupling is the size of eQVzz/h, for the isotope's tabulated quadrupole moment Q (Stone, IAEA, INDC(NDS)-0833, 2021)."], "caution": "Some of these results are doubtful; see the notes after them.", "structure": {"cell": {"a": 5.049, "b": 3.467, "c": 8.706}, "sites": [["La", "2e", 0.25, 0, 0.2168], ["Mg", "2f", 0.25, 0.5, 0.585], ["Zn", "2f", 0.25, 0.5, 0.9105]], "relaxed_in": "r²SCAN", "starting_structure": "a calculated one from the Alexandria database"}, "values": {"sites": {"La": {"Vzz_1e21_V_per_m2": 16.0, "asymmetry": 0.01, "Vzz_axis": "along b (towards a neighbouring La)", "isotope": "139La", "quadrupole_coupling_size_MHz": 79.8, "highest_NQR_line_MHz": 17.1}, "Mg": {"Vzz_1e21_V_per_m2": 1.41, "asymmetry": 0.11, "isotope": "25Mg", "quadrupole_coupling_size_MHz": 6.76, "highest_NQR_line_MHz": 2.02}, "Zn": {"Vzz_1e21_V_per_m2": 2.87, "asymmetry": 0.46, "isotope": "67Zn", "quadrupole_coupling_size_MHz": 8.47, "highest_NQR_line_MHz": 2.45}}}, "ground_state": {"method": "r²SCAN", "program": "dft", "energy_above_hull_meV_per_atom": 69, "magnetic_order": "none"}, "notes_on_the_results": {"notes": ["At Mg and Zn, a coarser mesh of k-points may change the gradient by up to a quarter, or by 0.04 × 10²¹ V/m² where it is small.", "The remaining notes are on the crystal's structure and ground state.", "The crystal lies 69 meV per atom above another structure of this formula, one built by analogy with a form of YMgZn, in space group P-62m."]}, "run_times": {"this_property": ["r²SCAN single point with electric field gradients (6 atoms, 2,618 k-points): 10 s on 16 vCPUs (AMD EPYC).", "r²SCAN single point with electric field gradients (6 atoms, 1,170 k-points): 51 s on 4 vCPUs (Intel Xeon).", "Together these used 6.1 vCPU-minutes."]}}